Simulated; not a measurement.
{"title": "On Cu(111) with an adatom, one Cu atom takes 2 acac", "sort": "ligands on a metal's adatom", "process": "A model of a step in thermal atomic layer etching. Materials and reagents are varied systematically, so this pair needn't be a known or workable etch.", "surface": "Cu(111) with an adatom. The reacting atom is the added Cu. It starts with 3 Cu as neighbours.", "notation": "Each energy is that of its equation's right side less the left, so it's negative where energy is released. What isn't in square brackets is a gas. acac is acetylacetonate.", "series": [{"series": "On metals with an adatom, a metal atom takes 2 acac", "what_changes": "the surface", "here": "Cu(111) with an adatom"}, {"series": "On a face-centred cubic metal's (111) face with an adatom, a metal atom takes 2 acac", "what_changes": "the metal", "here": "Cu"}, {"series": "On Cu(111) with an adatom, one Cu atom takes 2 of an anionic ligand", "what_changes": "the ligand", "here": "acac"}, {"series": "On Cu(111) with an adatom, one Cu atom takes one acac after another", "what_changes": "their number", "here": 2}], "method": {"slab": "The slab was cut from the crystal at r²SCAN+rVV10's lattice, with 3 atomic layers, of which the lowest is held at the bulk's places. One further atom sits where the crystal would go on. For this record DFT relaxed all but the 25 held atoms of the slab's 76 (Cu₇₆), in a periodic cell of 12.59 by 12.59 Å at 60° (1.37 nm²) that is 25 Å high.", "dft": "Plane-wave PAW DFT in our DFT code, with a cutoff of 570 eV (around which the plane waves fade out), a 3×3 mesh of k-points centred on Γ, Gaussian smearing of 0.1 eV and a dipole correction. Each gas is one molecule in a box, at the same cutoff. Structures were converged on r²SCAN+rVV10's own forces, to 0.03 eV/Å unless a doubt says otherwise, by our optimiser, in which a learned potential only chooses the next point. Each energy is then a single point with a search for lower electronic states, magnetic ones included. The values in rev-vdW-DF2 and RPBE are such single points on r²SCAN+rVV10's structures, and not those methods' own minima or saddles. RPBE has no dispersion term, so can put a state that dispersion binds, as it does a large adsorbed molecule, far too high.", "search": "Each changed surface was searched with the potential PET-MAD-S 1.6, learned from r²SCAN without spin, with D3(BJ) added, in 144 relaxations from random starts, short hot dynamics and ligands placed anew. The lowest forms were then annealed and ranked again by a second learned potential, for further starts. Only forms in which every ligand is whole and bonded to the reacting atom, and no other metal atom has moved by over 1.6 Å, were counted. Each ligand also had to be no more than 0.3 Å further from the adatom than from the terrace. Molecules' shapes and spins were searched with the learned potential OrbMol-v2. DFT relaxed the lowest one or few of each, and its own lowest is given. A lower form may exist.", "crystal": "The bulk crystal is Cu in the space group Fm-3m, relaxed in r²SCAN+rVV10, with a 22×22×22 mesh of k-points."}, "known_errors": ["This sort of step hasn't been checked against measurements on surfaces.", "A search with twice the effort and another seed led DFT to a form of one of the changed surfaces over 0.1 eV lower in 11 of 46 repeated cases (by up to 1.33 eV). Those repeats were made without any deeper search. On halides, slabs with 1.5 to 2.1 times the atoms changed 12 cases' energies by 0.076 eV on average (2.1% of their mean size), and by at most 0.22. VASP, on the same structures and where it found the same total moments, changed 26 cases' energies by 0.035 eV on average (1.3% of their mean size), and by at most 0.18. A finer k-mesh changed 24 cases' energies by 0.007 eV on average (0.2% of their mean size), and by at most 0.08.", "Molecules and crystals passed our check of the changes between like cases, against measured or tabulated enthalpies, which include the vibrations that these energies lack. r²SCAN+rVV10's mean errors, with their shares of the enthalpies' mean size, were 0.17 eV (5%) for 19 sublimations of halides, 0.10 eV (9%) for 13 gaseous dimers and adducts, 0.31 eV (33%) for 9 gas reactions that each exchange two to four F for Cl (half of it from InF₃ alone) and 0.33 eV (35%) for 4 reactions that form gaseous acetylacetonates. In the first two groups its values mostly lie above the enthalpies. On r²SCAN+rVV10's structures the four shares were 4, 8, 50 and 52% in HSE06-D3(BJ); 11, 10, 39 and 46% in rev-vdW-DF2; 43, 42, 41 and 53% in RPBE; 4, 5, 35 and 24% in ωB97M-V.", "Energies are electronic ones, extrapolated to no smearing, with no zero-point, thermal or entropy terms and no spin–orbit coupling. They hold for this slab and coverage, and the slab's size wasn't varied for this case.", "These are differences between minima. No barrier was calculated, nor any decomposition of the ligands, and each gas is the one written molecule, though some would condense or form larger ones."], "doubts": ["Some of these results are doubtful; see the notes after them."], "values": [{"quantity": "energy to take up the last ligand from its acid", "definition": "[the surface with 1 acac on its Cu atom] + Hacac → [the surface with 2 acac on its Cu atom] + 0.5 H₂", "eV": {"r²SCAN+rVV10": -0.67, "rev-vdW-DF2": -0.22, "RPBE": 1.51}, "agreement": "The 2 methods with dispersion agree on the sign, and span 0.45 eV, or 67% of r²SCAN+rVV10's value. RPBE, without dispersion, has the opposite sign to r²SCAN+rVV10."}, {"quantity": "energy for the atom to leave with its ligands", "definition": "[the surface with 2 acac on its Cu atom] → [the surface without its Cu atom] + Cu(acac)₂", "eV": {"r²SCAN+rVV10": 1.95, "rev-vdW-DF2": 1.46, "RPBE": -1.07}, "agreement": "The 2 methods with dispersion agree on the sign, and span 0.49 eV, or 25% of r²SCAN+rVV10's value. RPBE, without dispersion, has the opposite sign to r²SCAN+rVV10."}, {"quantity": "energy of the whole removal from this site", "definition": "[the starting surface] + 2 Hacac → [the surface without its Cu atom] + Cu(acac)₂ + H₂", "eV": {"r²SCAN+rVV10": 0.07, "rev-vdW-DF2": 0.44, "RPBE": 0.47}, "agreement": "The 2 methods with dispersion agree on the sign, and span 0.37 eV. RPBE, without dispersion, has the same sign as r²SCAN+rVV10."}, {"quantity": "energy of the whole removal from the bulk crystal", "definition": "[one Cu atom's share of the bulk crystal] + 2 Hacac → Cu(acac)₂ + H₂", "eV": {"r²SCAN+rVV10": 1.04, "rev-vdW-DF2": 1.27, "RPBE": 1.19}, "agreement": "The 2 methods with dispersion agree on the sign, and span 0.23 eV, or 22% of r²SCAN+rVV10's value. RPBE, without dispersion, has the same sign as r²SCAN+rVV10."}], "states": {"about": "All of these are r²SCAN+rVV10's, unless a key names another method. An atom's number is its place in the cell, and a bonded neighbour is any atom within about 1.3 times the sum of the covalent radii. Atoms' moments are Hirshfeld's. Where a molecule has no bound empty level, its LUMO is a state of its box. A d band's centre is taken from 10 eV below the Fermi level to 5 eV above. The dipole is the whole cell's, and is positive where its positive end is on top. Numbers differ from state to state. Positions are those of the reacting atom, its ligands and their bonded neighbours, or of the atoms around a vacancy, with the vacuum along +z.", "each": [{"state": "the starting surface", "formula": "Cu₇₆", "bonded_neighbours_Å": {"Cu76": "Cu64 2.35, Cu68 2.35, Cu63 2.36"}, "bonds_that_tie_it_to_the_surface_Å": {"Cu76": [2.35, 2.35, 2.36]}, "bader_charges_e": {"Cu76": 0.03}, "work_function_eV": 4.63, "d_band_centres_from_the_fermi_level_eV": {"Cu76": -1.97}, "dipole_e_Å": 0.21, "positions_Å": "Cu63 7.53 4.35 10.07; Cu64 10.09 4.35 10.07; Cu68 8.81 6.57 10.07; Cu76 8.82 5.09 11.90"}, {"state": "the surface with 1 acac on its Cu atom", "formula": "Cu₇₆C₅H₇O₂", "other_starts_relaxed_by_dft_lie_higher_by_eV": [0.0, 0.0, 0.08], "bonded_neighbours_Å": {"Cu76": "O83 1.90, O77 2.08, Cu63 2.37, Cu68 2.37, Cu64 2.45"}, "bonds_that_tie_it_to_the_surface_Å": {"Cu76": [2.37, 2.37, 2.45]}, "ligands'_bonds_to_metal_atoms_Å": ["acac: O77–Cu67 2.06, O77–Cu76 2.08, O83–Cu76 1.90"], "rise_from_its_starting_place_Å": 0.01, "bader_charges_e": {"Cu76": 0.48, "O77": -1.22, "O83": -1.21, "sum over the ligands": -0.68}, "work_function_eV": 4.15, "d_band_centres_from_the_fermi_level_eV": {"Cu76": -1.94}, "dipole_e_Å": 0.51}, {"state": "the surface with 2 acac on its Cu atom", "formula": "Cu₇₆C₁₀H₁₄O₄", "other_starts_relaxed_by_dft_lie_higher_by_eV": [0.04, 0.04, 0.04], "bonded_neighbours_Å": {"Cu76": "O77 2.00, O97 2.01, O91 2.10, Cu69 2.39, Cu68 2.43, Cu73 2.57"}, "bonds_that_tie_it_to_the_surface_Å": {"Cu76": [2.39, 2.43, 2.57]}, "ligands'_bonds_to_metal_atoms_Å": ["acac: O77–Cu76 2.00, O83–Cu51 2.20, O83–Cu71 2.12, O83–Cu72 2.14", "acac: O91–Cu76 2.10, O97–Cu76 2.01"], "rise_from_its_starting_place_Å": 0.07, "bader_charges_e": {"Cu76": 0.65, "O77": -1.22, "O83": -1.24, "O91": -1.22, "O97": -1.21, "sum over the ligands": -1.41}, "work_function_eV": 3.65, "d_band_centres_from_the_fermi_level_eV": {"Cu76": -1.91}, "dipole_e_Å": 0.9, "positions_Å": "Cu51 6.28 10.95 10.12; Cu65 12.60 4.38 10.27; Cu68 8.79 6.50 10.01; Cu69 11.35 6.55 9.96; Cu71 4.99 8.70 10.09; Cu72 7.62 8.68 10.20; Cu73 10.11 8.71 10.08; Cu76 10.14 6.97 11.97; O77 8.56 8.06 12.52; C78 7.98 8.04 13.64; C79 8.64 7.30 14.76; C80 6.72 8.66 13.87; C81 5.92 9.28 12.92; C82 4.59 9.84 13.31; O83 6.23 9.39 11.66; H84 8.16 7.47 15.72; H85 9.69 7.60 14.81; H86 8.63 6.23 14.53; H87 6.34 8.62 14.88; H88 3.81 9.23 12.84; H89 4.48 10.85 12.91; H90 4.44 9.85 14.39; O91 10.05 5.00 12.71; C92 11.07 4.28 12.80; C93 10.90 2.86 13.27; C94 12.41 4.75 12.57; C95 12.76 6.11 12.87; C96 14.16 6.40 13.34; O97 11.96 7.08 12.83; H98 9.92 2.48 12.95; H99 10.93 2.85 14.37; H100 11.70 2.22 12.90; H101 13.19 4.02 12.80; H102 14.16 6.38 14.43; H103 14.46 7.39 13.01; H104 14.87 5.65 12.98"}, {"state": "Hacac", "formula": "C₅H₈O₂", "bonded_neighbours_Å": {"H1": "O8 1.03"}, "bader_charges_e": {"H1": 0.65, "O8": -1.2}}, {"state": "H₂", "formula": "H₂", "bonded_neighbours_Å": {"H1": "H2 0.74"}, "bader_charges_e": {"H1": 0.0, "H2": 0.0}}, {"state": "the surface without its Cu atom", "formula": "Cu₇₅", "work_function_eV": 4.79, "dipole_e_Å": 0.0}, {"state": "Cu(acac)₂", "formula": "CuC₁₀H₁₄O₄", "bonded_neighbours_Å": {"Cu1": "O16 1.91, O2 1.91, O22 1.91, O8 1.91"}, "bader_charges_e": {"Cu1": 1.21, "O2": -1.18, "O8": -1.18, "O16": -1.18, "O22": -1.18}, "moments_muB": {"molecule": 1.0, "Cu1": 0.62}, "homo_lumo_gap_eV": {"r²SCAN+rVV10": 1.88}, "positions_Å": "Cu1 8.49 11.00 10.51; O2 7.73 11.63 12.15; C3 7.83 12.81 12.62; C4 7.13 13.03 13.93; C5 8.53 13.86 12.01; C6 9.20 13.74 10.79; C7 9.92 14.93 10.22; O8 9.28 12.69 10.09; H9 6.07 12.81 13.80; H10 7.25 14.04 14.29; H11 7.52 12.32 14.66; H12 8.54 14.82 12.51; H13 9.83 15.82 10.85; H14 9.52 15.15 9.23; H15 10.98 14.68 10.09; O16 7.71 9.31 10.94; C17 7.77 8.26 10.24; C18 7.07 7.07 10.82; C19 8.44 8.14 9.01; C20 9.13 9.20 8.40; C21 9.81 8.98 7.08; O22 9.23 10.37 8.87; H23 7.49 6.84 11.79; H24 7.14 6.19 10.18; H25 6.02 7.32 10.98; H26 8.42 7.19 8.51; H27 10.87 9.22 7.19; H28 9.40 9.68 6.35; H29 9.70 7.96 6.72"}]}, "notes_on_the_results": {"doubts": ["In the surface with 2 acac on its Cu atom the ligands come within 2.5 Å of their periodic images, so its energy is that of a crowded layer."]}, "run_times": ["r²SCAN+rVV10 relaxation in our DFT code, with the learned potential PET-MAD choosing the steps, 10 runs (75 to 104 atoms): 190 to 625 s each on 16 vCPUs (AMD EPYC, Intel Xeon).", "r²SCAN+rVV10 single point in our DFT code, with a search for lower electronic states, 10 runs (75 to 104 atoms): 855 to 1,848 s each on 16 vCPUs (AMD EPYC, Intel Xeon).", "rev-vdW-DF2 single point in our DFT code, with a search for lower electronic states, 4 runs (75 to 104 atoms): 453 to 597 s each on 16 vCPUs (AMD EPYC, Intel Xeon).", "RPBE single point in our DFT code, with a search for lower electronic states, 4 runs (75 to 104 atoms): 317 to 935 s each on 16 vCPUs (AMD EPYC, Intel Xeon).", "search for low forms with the learned potential PET-MAD and D3(BJ), 3 runs (75 to 104 atoms): 956 to 1,356 s each on 16 vCPUs (AMD EPYC, Intel Xeon).", "anneals by molecular dynamics, and relaxations with a learned potential, and not DFT, 3 runs (75 to 104 atoms): 102 to 125 s each on one shared H100.", "search for a molecule's low forms with the learned potential OrbMol-v2, 3 runs (2 to 29 atoms): 16 to 531 s each on 8 vCPUs (AMD EPYC).", "r²SCAN+rVV10 relaxation of a molecule in our DFT code, with the learned potential OrbMol-v2 choosing the steps, 4 runs (2 to 29 atoms): 10 to 1,410 s each on 16 vCPUs (AMD EPYC).", "r²SCAN+rVV10 single point of a molecule in our DFT code, with a search for lower electronic states, 2 runs (2 to 15 atoms): 37 to 48 s each on 8 vCPUs (AMD EPYC).", "rev-vdW-DF2 single point of a molecule in our DFT code, with a search for lower electronic states, 2 runs (2 to 15 atoms): 16 to 30 s each on 8 vCPUs (AMD EPYC).", "RPBE single point of a molecule in our DFT code, with a search for lower electronic states, 2 runs (2 to 15 atoms): 8 to 18 s each on 8 vCPUs (AMD EPYC).", "r²SCAN+rVV10 single point of a molecule in our DFT code, with a search for lower electronic states (29 atoms): 98 s on 16 vCPUs (AMD EPYC).", "rev-vdW-DF2 single point of a molecule in our DFT code, with a search for lower electronic states (29 atoms): 56 s on 16 vCPUs (AMD EPYC).", "RPBE single point of a molecule in our DFT code, with a search for lower electronic states (29 atoms): 36 s on 16 vCPUs (AMD EPYC).", "r²SCAN+rVV10 single point of the bulk crystal in our DFT code, with a search for lower electronic states (1 atoms): 5 s on 16 vCPUs (AMD EPYC).", "rev-vdW-DF2 single point of the bulk crystal in our DFT code, with a search for lower electronic states (1 atoms): 6 s on 16 vCPUs (AMD EPYC).", "RPBE single point of the bulk crystal in our DFT code, with a search for lower electronic states (1 atoms): 5 s on 16 vCPUs (AMD EPYC)."]}